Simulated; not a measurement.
{"formula": "Ca6AsP2Cl3", "space_group": "C2/m", "property": "relaxed structure and formation energy", "method": {"name": "r²SCAN+rVV10", "program": "dft"}, "notes": ["A learned potential took the relaxation's first steps, and DFT finished it. No distortion of lower symmetry was looked for, except any that an order of spins or orbitals brings, so the crystal may be unstable against one.", "The hull is built from a list of measured and predicted phases of these elements, in the same method. Most of those were relaxed by a learned potential and then loosely by DFT, which in a few left the potential's cell as it was.", "A label such as Ca1 counts that element's sites, in the structure's order.", "The formation energy is relative to fcc Ca, grey As, black P (measured enthalpies usually start from red P or else from white P, which lies higher) and Cl₂ molecules.", "Our list of phases has no other structure of this formula, so none was compared.", "The gap in r²SCAN+rVV10 is typically 20 to 30% too narrow, by our tests."], "values": {"formation_energy_eV_per_atom": -1.957, "energy_above_hull_meV_per_atom": 23, "cohesive_energy_eV_per_atom": 4.24, "band_gap_eV": 1.67, "gap_is_direct": false, "least_direct_gap_eV": 2.0, "density_g_per_cm3": 2.63, "volume_Å3_per_atom": 25.41, "magnetic_order": "none", "dimensions_of_bonding": 3, "is_polar": false, "nearest_neighbours_Å": {"Ca–P": 2.81, "Ca–As": 2.86, "Ca–Cl": 3.02}, "neighbours": {"Ca1": "2 P at 2.81 Å, 1 As at 2.86 Å and 3 Cl (1 at 3.03 and 2 at 3.10 Å) [CaP₂AsCl₃ octahedron, angles 86 to 96°]", "Ca2": "2 P at 2.81 Å, 1 As at 2.86 Å and 3 Cl (1 at 3.02 and 2 at 3.08 Å) [CaP₂AsCl₃ octahedron, angles 86 to 97°]", "As": "6 Ca at 2.86 Å", "P": "6 Ca at 2.81 Å", "Cl1": "6 Ca (2 at 3.03 and 4 at 3.08 Å)", "Cl2": "6 Ca (2 at 3.02, 2 at 3.08 and 2 at 3.10 Å)"}, "shortest_distances_of_other_pairs_Å": {"Ca–Ca": 3.73}, "lowest_mixture_of_other_formulas": [{"formula": "Ca2PCl", "space_group": "C2/c", "share_of_atoms": 0.667, "formation_energy_eV_per_atom": -1.979, "structure_is_by_analogy": true}, {"formula": "Ca2AsCl", "space_group": "I4_1/amd", "share_of_atoms": 0.333, "formation_energy_eV_per_atom": -1.984, "structure_is_from": "our own calculations"}], "energy_above_that_mixture_meV_per_atom": 23}, "structure": {"cell": {"a": 7.259, "b": 12.578, "c": 7.102, "beta": 109.9}, "sites": [["Ca", "4i", 0.266, 0, 0.7818], ["Ca", "8j", 0.2417, 0.1693, 0.2177], ["As", "2a", 0, 0, 0], ["P", "4g", 0, 0.3335, 0], ["Cl", "2d", 0, 0.5, 0.5], ["Cl", "4h", 0, 0.1687, 0.5]], "relaxed_in": "r²SCAN+rVV10", "before_relaxation": {"source": "a calculated one from the Alexandria database", "space_group": "C2/m", "cell": {"a": 7.312, "b": 12.671, "c": 7.241, "beta": 109.63}, "sites": [["Ca", "4i", 0.2681, 0, 0.7856], ["Ca", "8j", 0.2409, 0.1697, 0.2142], ["As", "2a", 0, 0, 0], ["P", "4g", 0, 0.3335, 0], ["Cl", "2d", 0, 0.5, 0.5], ["Cl", "4h", 0, 0.1694, 0.5]]}}, "notes_on_the_results": {"notes": ["Through its 1 As, 2 P and 3 Cl, each Ca shares edges with 12 Ca, and corners with 6 Ca (Ca–P/As/Cl–Ca 179 to 180°).", "No moments survive from a start with parallel spins.", "The band gap is indirect, from Γ to the zone-boundary point k = (0.5, 0.5, −0.5). The least direct gap lies at the zone-boundary point k = (0, 1, 0). Here k is in the reciprocal axes of the conventional cell."], "on_the_method": {"known_error": "On compounds with a large volume per atom in our tests, it missed measured formation enthalpies by 0.06 eV per atom and volumes by 1.7% on average. Its competing phases and elements may have used any of our builds. Put on one zero, their energies agreed within 0.13 meV per atom in nine of ten, but about one magnetic run in fifty ended in another state."}}, "run_times": {"relaxation_and_ground_state": ["The learned potential PET-MAD, first guess at the structure, which DFT may not use (12 atoms): 12 s on 4 vCPUs (AMD EPYC).", "r²SCAN+rVV10 single point (12 atoms, 36 k-points, spin-polarised): 15 s on 4 vCPUs (AMD EPYC).", "r²SCAN+rVV10 single point (12 atoms, 135 k-points): 13 s on 16 vCPUs (Intel Xeon).", "r²SCAN+rVV10 relaxation (12 atoms, 36 k-points, 5 steps): 8 s on 16 vCPUs (Intel Xeon).", "r²SCAN+rVV10 single point with band energies, 2 runs (12 atoms, 36 k-points): 10 s (bands at 33 k-points) and 11 s (bands at 79 k-points) on 16 vCPUs (Intel Xeon).", "r²SCAN+rVV10 single point with band energies (12 atoms, 36 k-points, bands at 8 k-points): 8 s on 4 vCPUs (AMD EPYC).", "Together these used 14 vCPU-minutes."]}}